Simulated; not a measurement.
{"material": "Nb₃Rh on CdS(10-10)", "family": "metallic compounds on III–V and II–VI semiconductors", "design": {"semiconductor": "CdS", "face": "(10-10)", "contact": "Nb3Rh"}, "name": "Nb₃Rh on CdS(10-10)", "semiconductor": "CdS", "semiconductor_face": "(10-10)", "contact": "Nb3Rh", "contact_structure": "relaxed from COD 1538197", "contact_space_group": "Pm-3n", "spin": "none, so any magnetic order is left out", "terminating_element": null, "segregated_element": null, "method": "Periodic cells of alternating semiconductor and contact, each with two interfaces and its own orientation of the contact, which takes the strain. The learned potential PET-MAD chose each cell's endings and arrangement. Our DFT code then relaxed all but the semiconductor's middle in r²SCAN (PAW, 480 eV). A barrier joins r²SCAN's Fermi level to the bulk's HSE06 band edges through the electrostatic potential in that middle, with spin–orbit coupling in the valence edge. It and the interface energy are means of the cell's two interfaces. The interface energy is against the bulk semiconductor and the strained contact, whose strain energy is the learned potential's, at the chemical potentials given, and against the pure element for any added atoms. A relaxation has settled once its forces are under 0.12 eV/Å and the next step promises under 0.03 eV, or once they are under 0.35 eV/Å and two steps have gained under 0.03 eV.", "check_against_measurements": {"summary": "This method failed its comparison with measurements on such contacts. Against 47 published barriers of cleanly laid contacts on III–V crystals, nearly all pure metals and two on an antimony-covered face, it was 0.30 eV off (root mean square), and 0.19 eV too low on average. The difference between two contacts on one crystal was 0.22 eV off, which is worse than the 0.17 eV of predicting none, though the difference between two semiconductors under one metal did beat that. These compounds, the ordered alloys and interface energies are unchecked. So these values are this method's, and aren't known to be a real contact's.", "properties": {}}, "notes": ["with one cell, the barrier is that of the arrangement found, and another search could give a different one", "every interface is clean and at 0 K; the search lets the outer 3 to 4 Å of each crystal mix, which for a reactive metal can take up most or all of the contact, as that may be only 11 Å thick", "the search is short and can miss the lowest arrangement, and the barriers have no image lowering or band bending", "the k-mesh is shifted to leave out the zone's centre, so states at a band's very edge aren't sampled; a negative barrier means that the Fermi level lies in the band, and its size is rough", "VASP supplied the band edges' small steps from the k-mesh to the true extrema, and the spin–orbit shift", "the comparison with measurements above has no II–VI crystal; in a separate one, electron barriers on ZnS, ZnTe and CdTe were nearly 0.4 eV too low"], "caution": "Some of these results are doubtful; see the notes after them.", "electron_barrier_eV": -0.04, "hole_barrier_eV": 2.2, "hse06_band_gap_eV": 2.16, "interface_energy_J_per_m2": 0.25, "values_are": "means over the cells", "cells_without_a_result": 0, "barrier_standard_error_eV": 0.14, "barrier_standard_error_is": "from the 0.14 eV by which such a contact's cells usually scatter", "chemical_potentials_against_the_elements_eV": {"Cd": -0.81, "S": -0.81, "Nb": -0.21, "Rh": -0.63}, "cells": [{"contact_face": "(111)", "contact_strains_percent": [-0.8, -6.9], "area_angstrom2": 84.8, "formula": "Cd35Nb48Rh18S43", "electron_barrier_eV": -0.04, "hole_barrier_eV": 2.2, "interface_energy_J_per_m2": 0.25, "rough_electron_barriers_at_the_semiconductors_upper_and_lower_faces_from_the_field_in_its_middle_eV": [0.06, -0.14], "depth_of_the_deepest_atom_whose_bonding_differs_from_the_bulks_angstrom": 4.1, "k_mesh": [4, 2, 1], "largest_force_eV_per_angstrom": 0.112, "relaxation_settled": true, "thickest_mixed_layer_angstrom": 0.0, "contact_atoms": 66, "contact_atoms_over_3.6_angstrom_from_the_semiconductors": 39, "structure_from_the_learned_potential": {"lattice_angstrom": [[0.0, 6.778, 0.0], [-12.511, 0.0, 0.0], [5.036, -0.425, 36.027]], "species": ["Rh", "Rh", "Nb", "Nb", "Nb", "Nb", "Nb", "Nb", "Rh", "Rh", "Nb", "Nb", "Nb", "Nb", "Nb", "Nb", "Rh", "Rh", "S", "S", "S", "S", "S", "S", "S", "Cd", "Cd", "Cd", "S", "S", "Cd", "S", "Cd", "Cd", "S", "Cd", "S", "Cd", "S", "Cd", "S", "Cd", "S", "Cd", "S", "Cd", "S", "Cd", "S", "Cd", "S", "Cd", "S", "Cd", "S", "Cd", "S", "Cd", "S", "Cd", "S", "Cd", "S", "Cd", "S", "Cd", "S", "Cd", "S", "Cd", "S", "Cd", "S", "Cd", "S", "Cd", "S", "Cd", "S", "Cd", "S", "Cd", "S", "Cd", "S", "Cd", "S", "Cd", "Cd", "Cd", "S", "S", "S", "S", "S", "S", "Rh", "Rh", "Nb", "Nb", "Nb", "Nb", "Nb", "Nb", "Rh", "Rh", "Nb", "Nb", "Nb", "Nb", "Nb", "Nb", "Rh", "Rh", "Nb", "Nb", "Nb", "Nb", "Nb", "Nb", "Rh", "Rh", "Nb", "Nb", "Nb", "Nb", "Nb", "Nb", "Rh", "Rh", "Nb", "Nb", "Nb", "Nb", "Nb", "Nb", "Rh", "Rh", "Nb", "Nb", "Nb", "Nb", "Nb", "Nb"], "cartesian_positions_angstrom": [[-0.574, 3.486, -14.898], [-6.787, 0.135, -14.789], [-0.01, 5.974, -14.142], [-3.129, 2.714, -14.145], [-11.023, 1.794, -14.144], [-9.348, 6.111, -14.143], [-4.772, 5.211, -14.119], [-6.296, 2.63, -14.102], [-8.939, 3.49, -13.614], [-2.709, 0.184, -13.593], [-0.743, 1.658, -12.648], [-11.456, 4.193, -12.557], [-1.9, 4.45, -12.47], [-6.956, 5.197, -12.493], [-5.144, 0.958, -12.307], [-8.247, 1.017, -12.16], [-10.83, 0.201, -12.096], [-4.485, 3.474, -12.031], [-3.776, 5.809, -11.711], [-9.304, 5.068, -11.666], [-6.793, 2.938, -11.566], [-0.467, 6.254, -11.475], [-0.476, 3.171, -10.805], [-6.602, 6.729, -10.583], [-9.844, 1.215, -10.169], [-10.542, 3.543, -9.778], [-3.25, 2.894, -9.804], [-10.265, 0.097, -7.899], [-6.233, 4.019, -8.035], [-2.176, 4.039, -7.754], [-6.306, 6.505, -7.9], [-10.407, 4.362, -7.513], [-2.098, 6.476, -7.342], [-8.159, 3.396, -6.605], [-8.214, 0.826, -6.621], [-4.362, 3.352, -6.55], [-4.248, 0.755, -6.708], [-12.564, 3.329, -6.575], [-12.458, 0.785, -6.704], [-4.17, 0.003, -4.214], [-4.17, 4.226, -4.214], [-12.511, 0.003, -4.214], [-12.511, 4.226, -4.214], [-8.341, 0.003, -4.214], [-8.341, 4.226, -4.214], [-6.256, 3.392, -3.01], [-6.256, 0.837, -3.01], [-2.085, 3.392, -3.01], [-2.085, 0.837, -3.01], [-10.426, 3.392, -3.01], [-10.426, 0.837, -3.01], [-2.085, 0.003, -0.602], [-2.085, 4.226, -0.602], [-10.426, 0.003, -0.602], [-10.426, 4.226, -0.602], [-6.256, 0.003, -0.602], [-6.256, 4.226, -0.602], [-4.17, 3.392, 0.602], [-4.17, 0.837, 0.602], [-12.511, 3.392, 0.602], [-12.511, 0.837, 0.602], [-8.341, 3.392, 0.602], [-8.341, 0.837, 0.602], [-12.511, 0.003, 3.01], [-12.511, 4.226, 3.01], [-8.341, 0.003, 3.01], [-8.341, 4.226, 3.01], [-4.17, 0.003, 3.01], [-4.17, 4.226, 3.01], [-2.085, 3.392, 4.214], [-2.085, 0.837, 4.214], [-10.426, 3.392, 4.214], [-10.426, 0.837, 4.214], [-6.256, 3.392, 4.214], [-6.256, 0.837, 4.214], [-10.378, -0.038, 6.57], [-10.534, 4.201, 6.623], [-6.102, 0.063, 6.657], [-6.23, 4.256, 6.622], [-2.206, -0.006, 6.599], [-2.011, 4.199, 6.7], [-4.147, 3.088, 7.344], [-8.31, 0.836, 7.706], [-8.346, 3.426, 7.694], [-12.507, 0.743, 7.707], [-12.498, 3.257, 7.938], [-4.119, 0.752, 8.013], [-9.402, 4.278, 10.095], [-0.334, 0.134, 10.049], [-8.475, 1.382, 10.136], [-12.192, 3.122, 10.738], [-6.354, 6.64, 10.824], [-10.3, 6.454, 11.272], [-6.085, 3.706, 11.699], [-2.698, 4.306, 11.716], [-3.581, 1.125, 11.748], [-1.724, 6.436, 12.174], [-8.343, 3.049, 12.222], [-4.661, 5.615, 12.427], [-1.398, 2.321, 12.492], [-12.072, 4.906, 12.532], [-10.73, 2.041, 12.535], [-7.863, 5.802, 12.616], [-5.919, 1.47, 12.637], [-10.239, 6.46, 13.645], [-3.842, 3.123, 13.699], [-1.776, 4.769, 14.206], [-6.575, 4.031, 14.197], [-3.451, 0.515, 14.261], [-9.76, 3.86, 14.272], [-0.331, 0.628, 14.274], [-8.046, 1.398, 14.292], [-12.285, 3.099, 14.898], [-6.012, 6.49, 14.92], [-11.792, 5.623, 15.748], [-5.5, 2.249, 15.723], [-10.184, 1.399, 15.759], [-3.92, 4.818, 15.724], [-8.613, 5.597, 15.764], [-2.331, 2.216, 15.795], [-8.073, 3.09, 16.534], [-1.832, 6.48, 16.543], [-7.552, 0.558, 17.268], [-1.302, 3.958, 17.28], [-12.258, 1.411, 17.286], [-5.994, 4.79, 17.269], [-10.692, 3.946, 17.302], [-4.422, 0.564, 17.298], [-10.166, 6.479, 18.06], [-3.889, 3.094, 18.066], [-9.639, 2.229, 18.807], [-3.37, 5.627, 18.823], [-8.058, 4.775, 18.817], [-1.799, 1.402, 18.85], [-6.474, 2.228, 18.843], [-0.237, 5.638, 18.862], [-5.971, 6.477, 19.581], [-12.23, 3.1, 19.592], [-5.466, 3.974, 20.336], [-11.738, 0.598, 20.358], [-10.135, 4.749, 20.356], [-3.85, 1.369, 20.401], [-8.528, 0.542, 20.344], [-2.257, 3.968, 20.374]]}, "structure_relaxed_in_r2scan": {"lattice_angstrom": [[0.0, 6.778, 0.0], [-12.511, 0.0, 0.0], [5.05, -0.44, 36.137]], "species": ["Rh", "Rh", "Nb", "Nb", "Nb", "Nb", "Nb", "Nb", "Rh", "Rh", "Nb", "Nb", "Nb", "Nb", "Nb", "Nb", "Rh", "Rh", "S", "S", "S", "S", "S", "S", "S", "Cd", "Cd", "Cd", "S", "S", "Cd", "S", "Cd", "Cd", "S", "Cd", "S", "Cd", "S", "Cd", "S", "Cd", "S", "Cd", "S", "Cd", "S", "Cd", "S", "Cd", "S", "Cd", "S", "Cd", "S", "Cd", "S", "Cd", "S", "Cd", "S", "Cd", "S", "Cd", "S", "Cd", "S", "Cd", "S", "Cd", "S", "Cd", "S", "Cd", "S", "Cd", "S", "Cd", "S", "Cd", "S", "Cd", "S", "Cd", "S", "Cd", "S", "Cd", "Cd", "Cd", "S", "S", "S", "S", "S", "S", "Rh", "Rh", "Nb", "Nb", "Nb", "Nb", "Nb", "Nb", "Rh", "Rh", "Nb", "Nb", "Nb", "Nb", "Nb", "Nb", "Rh", "Rh", "Nb", "Nb", "Nb", "Nb", "Nb", "Nb", "Rh", "Rh", "Nb", "Nb", "Nb", "Nb", "Nb", "Nb", "Rh", "Rh", "Nb", "Nb", "Nb", "Nb", "Nb", "Nb", "Rh", "Rh", "Nb", "Nb", "Nb", "Nb", "Nb", "Nb"], "cartesian_positions_angstrom": [[-0.566, 3.497, -14.947], [-6.807, 0.159, -14.854], [0.008, 5.966, -14.198], [-3.129, 2.731, -14.174], [-10.984, 1.806, -14.195], [-9.328, 6.104, -14.171], [-4.754, 5.258, -14.165], [-6.284, 2.654, -14.133], [-8.897, 3.502, -13.681], [-2.663, 0.172, -13.602], [-0.708, 1.663, -12.756], [-11.484, 4.206, -12.557], [-1.942, 4.373, -12.432], [-6.939, 5.253, -12.502], [-5.166, 0.979, -12.308], [-8.246, 0.954, -12.118], [-10.792, 0.195, -12.139], [-4.512, 3.507, -12.084], [-3.787, 5.832, -11.761], [-9.279, 5.046, -11.739], [-6.842, 2.942, -11.649], [-0.435, 6.174, -11.556], [-0.496, 3.072, -10.784], [-6.576, 6.755, -10.516], [-9.872, 1.163, -10.135], [-10.526, 3.523, -9.832], [-3.312, 2.876, -9.842], [-10.272, 0.071, -7.882], [-6.226, 4.02, -8.025], [-2.179, 4.068, -7.781], [-6.303, 6.517, -7.901], [-10.414, 4.335, -7.527], [-2.091, 6.504, -7.367], [-8.174, 3.389, -6.622], [-8.221, 0.829, -6.599], [-4.341, 3.365, -6.564], [-4.233, 0.772, -6.695], [-12.575, 3.342, -6.597], [-12.464, 0.796, -6.682], [-4.17, 0.003, -4.214], [-4.17, 4.226, -4.214], [-12.511, 0.003, -4.214], [-12.511, 4.226, -4.214], [-8.341, 0.003, -4.214], [-8.341, 4.226, -4.214], [-6.256, 3.392, -3.01], [-6.256, 0.837, -3.01], [-2.085, 3.392, -3.01], [-2.085, 0.837, -3.01], [-10.426, 3.392, -3.01], [-10.426, 0.837, -3.01], [-2.085, 0.003, -0.602], [-2.085, 4.226, -0.602], [-10.426, 0.003, -0.602], [-10.426, 4.226, -0.602], [-6.256, 0.003, -0.602], [-6.256, 4.226, -0.602], [-4.17, 3.392, 0.602], [-4.17, 0.837, 0.602], [-12.511, 3.392, 0.602], [-12.511, 0.837, 0.602], [-8.341, 3.392, 0.602], [-8.341, 0.837, 0.602], [-12.511, 0.003, 3.01], [-12.511, 4.226, 3.01], [-8.341, 0.003, 3.01], [-8.341, 4.226, 3.01], [-4.17, 0.003, 3.01], [-4.17, 4.226, 3.01], [-2.085, 3.392, 4.214], [-2.085, 0.837, 4.214], [-10.426, 3.392, 4.214], [-10.426, 0.837, 4.214], [-6.256, 3.392, 4.214], [-6.256, 0.837, 4.214], [-10.378, -0.006, 6.601], [-10.536, 4.244, 6.559], [-6.129, 0.064, 6.68], [-6.23, 4.267, 6.615], [-2.188, 0.002, 6.628], [-2.028, 4.208, 6.682], [-4.156, 3.102, 7.364], [-8.31, 0.885, 7.719], [-8.374, 3.5, 7.746], [-12.511, 0.766, 7.733], [-12.47, 3.302, 7.926], [-4.128, 0.76, 8.01], [-9.557, 4.216, 10.119], [-0.3, 0.202, 10.133], [-8.486, 1.403, 10.194], [-12.211, 3.184, 10.652], [-6.35, 6.597, 10.825], [-10.282, 6.472, 11.317], [-6.104, 3.739, 11.635], [-2.654, 4.298, 11.756], [-3.63, 1.179, 11.786], [-1.774, 6.452, 12.205], [-8.34, 3.095, 12.244], [-4.598, 5.614, 12.37], [-1.334, 2.316, 12.451], [-12.066, 4.848, 12.548], [-10.794, 2.117, 12.577], [-7.885, 5.778, 12.59], [-5.977, 1.531, 12.56], [-10.238, 6.472, 13.662], [-3.852, 3.08, 13.739], [-1.759, 4.743, 14.208], [-6.524, 4.04, 14.188], [-3.486, 0.504, 14.264], [-9.758, 3.875, 14.297], [-0.353, 0.608, 14.259], [-8.06, 1.385, 14.246], [-12.293, 3.073, 14.966], [-6.011, 6.51, 14.899], [-11.797, 5.616, 15.764], [-5.515, 2.242, 15.737], [-10.18, 1.396, 15.759], [-3.902, 4.816, 15.73], [-8.606, 5.602, 15.774], [-2.326, 2.217, 15.811], [-8.065, 3.083, 16.529], [-1.832, 6.476, 16.569], [-7.538, 0.551, 17.294], [-1.29, 3.956, 17.314], [-12.24, 1.394, 17.326], [-5.979, 4.796, 17.292], [-10.674, 3.939, 17.338], [-4.433, 0.562, 17.329], [-10.161, 6.468, 18.104], [-3.882, 3.098, 18.088], [-9.617, 2.218, 18.843], [-3.35, 5.618, 18.866], [-8.035, 4.777, 18.843], [-1.784, 1.411, 18.886], [-6.468, 2.226, 18.888], [-0.218, 5.637, 18.909], [-5.952, 6.474, 19.639], [-12.198, 3.097, 19.645], [-5.418, 3.952, 20.394], [-11.709, 0.578, 20.428], [-10.084, 4.736, 20.431], [-3.847, 1.358, 20.448], [-8.508, 0.535, 20.392], [-2.217, 3.964, 20.424]]}}], "notes_on_the_results": {"notes": ["in cell 1 the two interfaces together are rich in the semiconductor's anions, as the search could choose among a face's endings and add atoms; a real contact with fewer to draw on could have another barrier", "the chemical potentials given are in the middle of the range that the two crystals allow; the search could add or remove atoms at those, as if from a reservoir, and the interface energy includes what that gained; had the two crystals been their only source, with pure elements left over, the same cells would give about 1.0 J/m², or less if those elements reacted in turn", "at electron barriers under 0.18 eV the Fermi level is inside r²SCAN's own conduction band, whose electrons may hold the barrier up", "the calculated gap is 0.2 to 0.4 eV narrower than the measured one"]}, "run_times": ["structure search with the learned potential PET-MAD (144 atoms): 1,128 s on 16 vCPUs (AMD EPYC).", "r²SCAN relaxation in our DFT code (144 atoms): 299 s on 16 vCPUs (AMD EPYC).", "r²SCAN single point in our DFT code (144 atoms): 576 s on 16 vCPUs (AMD EPYC)."]}